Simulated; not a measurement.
{"formula": "Y5AgZn2", "space_group": "I4/mcm", "property": "orbital make-up of the electronic states", "method": {"name": "r²SCAN, with Löwdin's projections of the states", "program": "our DFT code", "known_error": "In our tests on 61 crystals, our DFT code and VASP agreed within 0.05 eV on a centre and 1 point on a share nine times in ten, but another choice of orbitals often changes a share by 10 to 60% of itself, and typically moves a centre by 0.1 eV, or by 0.3 for an early metal's d and 0.7 for a metal's p."}, "notes": ["Our DFT code projects the states on free atoms' orbitals, made orthogonal by Löwdin's method, and our own script averages over energy, so counts and shares are approximate.", "A shell's centre is the mean energy of the middle 80% of its filled states, over all its element's atoms, and its marks are the means around their 10% and 90% points. Its count includes its share of the bonds, so a formally empty shell has one too.", "In our tests against measurement (in arXiv:1505.05245 and arXiv:2007.11150), r²SCAN put the d states of Zn and Cd 1.6 to 3.2 eV too high.", "Energies are from the Fermi level, and states are counted down to −12 eV, or −17 for Y 4d and Zn 3d. A shell may have gaps between its marks, so its centre is a mean and needn't be a level. Weight in a distant band can pull a mark far out, and the centre too.", "Densities of states are of both spins, and are converged to about 5%, except beside narrow peaks and in dips. Those at the Fermi level are averaged over about 0.1 eV, so beside a steep edge they take in its tail.", "The rest of the states lies in shells that aren't named, such as most elements' outer s, or in no orbital, as between the atoms. Most metals' empty p shells aren't projected on, so their neighbours' counts and shares take in part of that weight.", "The d shell of Y is wide enough to take in part of the neighbours' states, so its weight in the filled states and at the Fermi level can be too high."], "values": {"filled_shells": {"Y 4d": {"electrons_per_atom": 2.2, "centre_eV": -1.27, "lower_mark_eV": -4.2, "upper_mark_eV": -0.2}, "Ag 4d": {"electrons_per_atom": 9.7, "centre_eV": -5.17, "lower_mark_eV": -5.3, "upper_mark_eV": -5.1}, "Zn 3d": {"electrons_per_atom": 9.9, "centre_eV": -7.2, "lower_mark_eV": -7.5, "upper_mark_eV": -7.0}}, "states_at_the_fermi_level_per_eV_per_atom": 0.95, "mean_states_per_eV_per_atom_in_ranges_from_the_fermi_level": {"−1.5 to 0 eV": 0.81, "−0.3 to 0 eV": 1.01, "0 to 0.3 eV": 0.96, "0 to 1.5 eV": 1.18}, "shares_at_the_fermi_level_percent": {"Y 4d": 79, "Ag 4d": 1, "the rest": 20}, "states_at_the_fermi_level_per_eV_per_atom_of_its_element": {"Y 4d": 1.2, "Ag 4d": 0.048, "Zn 3d": 0.012}}, "structure": {"cell": {"a": 7.381, "c": 15.289}, "sites": [["Y", "4c", 0, 0, 0], ["Y", "16l", 0.1679, 0.6679, 0.1487], ["Ag", "4a", 0, 0, 0.25], ["Zn", "8h", 0.3796, 0.8796, 0]], "relaxed_in": "r²SCAN", "starting_structure": "a calculated one from the Alexandria database"}, "ground_state": {"method": "r²SCAN", "program": "our DFT code", "energy_above_hull_meV_per_atom": 43, "magnetic_order": "none"}, "notes_on_the_results": {"notes": ["Within 1.5 eV of the Fermi level the density of states, per eV and atom and averaged over about 0.1 eV, is highest (1.73) at +0.85 eV. It stays above half of that from −0.72 to +1.38 eV. Within 1.5 eV of the Fermi level it is lowest (0.39) at the lower end of that range."]}, "run_times": {"this_property": ["Our DFT code, r²SCAN single point with density of states (16 atoms, 6×6×6 k-mesh, 10×10×10 k-mesh for the density of states): 61 s on 16 vCPUs (Intel Xeon)."]}}